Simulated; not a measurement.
{"formula": "BaAuGa3", "space_group": "I4mm", "property": "Mössbauer parameters", "of": {"nucleus": "197Au"}, "method": {"name": "r²SCAN", "program": "dft", "known_error": "Those of linear gold(I) were 11 to 38% too small, and those of square-planar gold(III) up to 1.9 mm/s off, most of all where the measured one is near zero."}, "notes": ["Spin–orbit coupling is left out, which can move the gradients at and beside Au. In our tests it moved some heavy elements' by next to nothing, and Bi's in Bi₂Se₃ by over half.", "The line was fitted to shifts from −1.47 to +2.45 mm/s, so one outside that range may be further off."], "structure": {"cell": {"a": 4.521, "c": 11.066}, "sites": [["Ba", "2a", 0, 0, 0], ["Au", "2a", 0, 0, 0.3714], ["Ga", "2a", 0, 0, 0.6131], ["Ga", "4b", 0, 0.5, 0.2474]], "relaxed_in": "r²SCAN", "starting_structure": "a calculated one from the Alexandria database"}, "values": {"sites": {"Au": {"isomer_shift_mm_per_s": null, "quadrupole_splitting_mm_per_s": -0.55, "Vzz_1e21_V_per_m2": -5.18, "asymmetry": 0, "Vzz_axis": "along c (towards a neighbouring Ga)"}}}, "ground_state": {"method": "r²SCAN", "program": "dft", "energy_above_hull_meV_per_atom": 14, "magnetic_order": "none"}, "notes_on_the_results": {"notes": ["The parameters are for atoms at rest. Velocities are for the γ ray of 77.3 keV. The splitting has the sign of eQVzz, for the ground level's tabulated quadrupole moment Q of +547 mb (Stone, IAEA, INDC(NDS)-0833, 2021).", "At Au the isomer shift comes out as +4.26 mm/s.", "By Löwdin's projections in the DFT code, Au's d orbitals hold 9.56 electrons, and dxy + dx²−y² − (dxz + dyz)/2 − dz² is −0.01, with z along the axis of Vzz. These counts move charge from anions to cations, so they compare only between sites with like neighbours, and to about 0.03 electron. A positive imbalance makes Vzz more positive, but uneven p orbitals, which aren't counted, often outweigh it.", "The isomer shift is against a source in Pt, from the density at the nucleus by a straight line that is fitted to the measured shifts of 12 sites. It misses those by nearly a fifth of their range, so the shift isn't given as a value.", "The remaining notes are on the crystal's structure and ground state.", "The crystal lies 14 meV per atom above another structure of this formula, one built by analogy with a form of BaAuCd₃, in space group Cmcm."]}, "run_times": {"this_property": ["r²SCAN single point with electric field gradients (5 atoms, 3,888 k-points): 28 s on 4 vCPUs (Intel Xeon).", "r²SCAN single point with electric field gradients on a coarser k-mesh as a check (5 atoms, 1,600 k-points): 31 s on 4 vCPUs (Intel Xeon).", "r²SCAN single point (5 atoms, 864 k-points): 37 s on 4 vCPUs (AMD EPYC).", "Together these used 6.4 vCPU-minutes."]}}